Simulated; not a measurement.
{"formula": "C7H7MnN7O", "space_group": "Cc", "property": "surface energy and band edges", "of": {"face": "(1 1 0)", "terminations": ["N (out of CN), with N at 0.88 Å, N (out of HN) at 1.76 Å, half a plane of H at 1.91 Å, O at 2.70 Å, C (out of CH) at 2.99 Å and HN at 3.25 Å beneath it as cut", "H (out of CH), with H at 0.75 Å, CH at 0.99 Å, half a plane of H at 1.17 Å, H (out of HN) at 1.33 Å, C at 1.54 Å, C at 1.86 Å, CH at 2.05 Å, C at 2.26 Å, HO at 2.70 Å, C at 2.88 Å, C (out of CN) at 3.08 Å and HN at 3.21 Å beneath it as cut"]}, "method": {"name": "r²SCAN+rVV10 on a slab", "program": "dft"}, "notes": ["The cut isn't flat, but goes round some atoms.", "The cut breaks 1.6 Mn–N (2.15 Å) bonds per nm², for the two new faces together.", "The slab's two sides differ, so its energy and stress are their means, and any pair of numbers is in the order of the terminations.", "The slab is bare and stoichiometric. A learned potential (PET-OMat) chose its cut.", "The remaining notes are on the crystal's structure and ground state.", "r²SCAN makes azides too stable beside N₂. So an azide can seem stable though the real one would release energy by giving off N₂.", "Without a U, the gap in r²SCAN+rVV10 of a compound with moments on an open d shell can be several times too narrow.", "r²SCAN+rVV10 can choose the wrong magnetic order, or give one to a crystal that really has none."], "caution": "Some of these results are doubtful; see the notes after them.", "values": {"mean_surface_energy_J_per_m2": null, "ionisation_energy_eV": null, "electron_affinity_eV": null}, "structure": {"cell": {"a": 11.218, "b": 11.21, "c": 8.487, "beta": 115.63}, "sites": [["Mn", "4a", 0.0006, 0.173, 0.002], ["C", "4a", 0.0941, 0.3964, 0.5924], ["C", "4a", 0.1395, 0.4866, 0.521], ["C", "4a", 0.1601, 0.2878, 0.6313], ["C", "4a", 0.2498, 0.4656, 0.4904], ["C", "4a", 0.2698, 0.2742, 0.597], ["C", "4a", 0.3127, 0.0624, 0.7222], ["C", "4a", 0.35, 0.1632, 0.6388], ["O", "4a", 0.4473, 0.1585, 0.6073], ["N", "4a", 0.0471, 0.0594, 0.3421], ["N", "4a", 0.1018, 0.1153, 0.2762], ["N", "4a", 0.1893, 0.2243, 0.0212], ["N", "4a", 0.2949, 0.2356, 0.1372], ["N", "4a", 0.3133, 0.3617, 0.5265], ["N", "4a", 0.4026, 0.2456, 0.2479], ["N", "4a", 0.4929, 0.5062, 0.4112], ["H", "4a", 0.0097, 0.4102, 0.6204], ["H", "4a", 0.0921, 0.4271, 0.9907], ["H", "4a", 0.1269, 0.2164, 0.6884], ["H", "4a", 0.2143, 0.0285, 0.637], ["H", "4a", 0.2899, 0.466, 0.9366], ["H", "4a", 0.3055, 0.0927, 0.8403], ["H", "4a", 0.3843, -0.0096, 0.7548]], "relaxed_in": "r²SCAN+rVV10", "starting_structure": "a measured one from the Crystallography Open Database", "slab": {"atoms": 138, "thickness_A": 22.5, "surface_cell": {"a": 7.93, "b": 8.49, "gamma": 107.8}}}, "ground_state": {"method": "r²SCAN+rVV10", "program": "dft", "energy_above_hull_meV_per_atom": 319, "magnetic_order": "antiferromagnetic"}, "notes_on_the_results": {"notes": ["As cut, the slab seems to have an electric field inside, from a polar cut or from charge that passes between its sides, and it wasn't relaxed. Another termination of this face needn't have one. Such a field tilts a slab's levels, and makes its energy depend on its thickness. So its figures are unreliable, and none is given as a value."], "on_the_method": {"known_error": "None applies, since it gives no value."}}, "run_times": {"this_property": ["The learned potential PET-OMat, first guess at the structure, which DFT may not use (46 atoms): 24 s on 4 vCPUs (AMD EPYC).", "The learned potential PET-OMat, screening and relaxations of candidate slabs, 7 runs: from 11 s (at most 96 atoms) to 22 min (at most 200 atoms, 9 faces) on 16 vCPUs, summing to 49 min.", "r²SCAN+rVV10 relaxation in a fixed cell, 2 runs (spin-polarised, cell with vacuum): 3.5 min (92 atoms, 4 k-points, 22 steps) and 8.8 min (138 atoms, 9 k-points, 16 steps) on 16 vCPUs (AMD EPYC).", "r²SCAN+rVV10 single point, 21 runs (spin-polarised): from 23 s (46 atoms, 36 k-points) to 9.9 min (138 atoms, 49 k-points, cell with vacuum) on 16 vCPUs (AMD EPYC), summing to 72 min.", "r²SCAN+rVV10 single point (230 atoms, 30 k-points, spin-polarised, cell with vacuum): 14 min on 32 vCPUs (Intel Xeon).", "r²SCAN+rVV10 single point with band energies, 2 runs (spin-polarised): 17 s (46 atoms, 18 k-points, bands at 1 k-point) and 4.7 min (138 atoms, 12 k-points, bands at 17 k-points, cell with vacuum) on 16 vCPUs (AMD EPYC).", "HSE06 single point with band energies (46 atoms, 18 k-points, bands at 1 k-point, spin-polarised): 80 s on 16 vCPUs (AMD EPYC).", "HSE06 single point (92 atoms, 4 k-points, spin-polarised, cell with vacuum): 2.9 min on 16 vCPUs (AMD EPYC).", "Together these used 45 vCPU-hours.", "These runs were for 6 cuts of its faces together."]}}